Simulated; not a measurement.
{"formula": "LaCeH2S2", "space_group": "P-6m2", "property": "magnetic ground state among collinear orders", "method": {"name": "r²SCAN", "program": "dft", "known_error": "On compounds of Ce, Yb and the actinides in our tests, it told rightly whether a magnet has a net moment or is an antiferromagnet in 29 of 41, and gave moments to 30 of 43 that have no magnetic order. Its competing phases and elements may have used any of our builds. Put on one zero, their energies agreed within 0.13 meV per atom in nine of ten, but about one magnetic run in fifty ended in another state."}, "notes": ["The moments are spins alone, and a site's is that within a sphere whose radius is about 0.4 of its atom's shortest bond.", "r²SCAN leaves the 4f electron of trivalent Ce at the Fermi level, which can make an insulator a metal. A partly filled 4f shell has several states in r²SCAN, and a calculation can end in one that is up to 0.1 eV per atom above the lowest.", "Beside the open 4f shell of trivalent Ce, Eu or Yb, the gap in r²SCAN usually opens at the 4f levels, and was 4 to 8 times too narrow in our tests on five oxides.", "The moment on Ce is the spin alone, without the orbital moment, which opposes the spin and is usually larger."], "caution": "Some of these results are doubtful; see the notes after them.", "structure": {"cell": {"a": 4.021, "c": 7.616}, "sites": [["La", "1a", 0, 0, 0], ["Ce", "1d", "1/3", "2/3", 0.5], ["H", "1b", 0, 0, 0.5], ["H", "1c", "1/3", "2/3", 0], ["S", "2i", "2/3", "1/3", 0.2527]], "relaxed_in": "r²SCAN", "starting_structure": "a calculated one from the Open Quantum Materials Database"}, "values": {"magnetic_order": "ferromagnetic", "kind_of_order_is_decided_in_this_method": false, "net_moment_μB_per_formula_unit": 1.0, "magnetisation_T": 0.11, "site_moments_μB": {"Ce": 0.92}, "list_of_orders_from_another_structure_or_filling": [{"order": "spins opposed in 2/3 of the Ce–Ce pairs at 4.01 Å, 1/3 at 6.94 Å and all at 7.61 Å", "energy_meV_per_magnetic_atom": -233}, {"order": "spins opposed in 2/3 of the Ce–Ce pairs at 4.01 Å, 1/3 at 6.94 Å and none at 7.61 Å", "energy_meV_per_magnetic_atom": -233}, {"order": "spins opposed in 2/3 of the Ce–Ce pairs at 4.01 Å, 2/3 at 6.94 Å and all at 7.61 Å", "energy_meV_per_magnetic_atom": -103}, {"order": "spins opposed in 2/3 of the Ce–Ce pairs at 4.01 Å, 2/3 at 6.94 Å and none at 7.61 Å", "energy_meV_per_magnetic_atom": -103}, {"order": "parallel spins", "energy_meV_per_magnetic_atom": 0}]}, "ground_state": {"method": "r²SCAN", "program": "dft", "energy_above_hull_meV_per_atom": 1}, "notes_on_the_results": {"notes": ["By their coarse meshes of k-points, the list's energies can be several meV off.", "The magnetic order is undecided, since an order that lay near or below parallel spins in rougher runs has no final run on this structure. The values are for the lowest that has one.", "This is the lowest state found from seven collinear starts. The list's distances and energies, per Ce, are from rougher runs with fewer k-points, on the structure to which parallel spins first relaxed. With the two compared states relaxed and with the full k-points, the best other state lies 2.4 meV per Ce higher. The list leaves out further states, from +0.9 up. In the list, the state at 0 is a metal.", "Parallel spins gain 238 meV per Ce by a distortion that changes the crystal's symmetry, to which an opposed order led. Much of that gain may come from another filling of the f orbitals, and not from the atoms' moves.", "A distortion to a lower symmetry shifts atoms by up to 0.01 Å, which is averaged out in the structure that is given.", "Another order, which lay 103 meV per Ce below parallel spins in the rougher runs, has no final run on this state's structure. So their lead may be smaller.", "The list is from before parallel spins gained 238 meV per Ce, so its differences hold much of that gain, and aren't couplings of the spins.", "The bands are those of the cell of 24 atoms that gives the energy. It is made of copies or near copies of a smaller one, of 6 atoms, but a fresh run in that ended 5.0 meV per atom higher, with a gap of 0.44 eV on its own k-mesh. Such a difference can come from another state of the electrons, from a slight distortion that is lost, or from the k-mesh.", "A further start on the same structure and k-points, with the DFT code's light search for a lower state, ended at the same energy. That search tries few states, and is no full test of this one's stability, so there may be a lower one, with other bands."]}}